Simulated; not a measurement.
{"title": "HCl breaking the Si–O back bond of (*O)₂SiCl₂, on α-cristobalite SiO₂(101) with 4.9 single silanols per nm² (after 1 HCl)", "sort": "cleavage of a back bond", "process": "chemical etching, by neutral molecules or atoms in a vacuum, with no ions, light or solvent", "equation": "(*O)₂SiCl₂ + HCl(g) → (*O)SiCl₃ + *OH", "notation": "A star marks an atom that is bound to the rest of the solid, a dot a dangling bond, and (g) one molecule or atom in the gas.", "surface": "α-cristobalite SiO₂(101) with 4.9 single silanols per nm². On the reacting Si atom, Cl took the place of OH. The surface had already been through (*O)₃SiCl + HCl(g) → (*O)₂SiCl₂ + *OH. Each earlier step gave the lowest such product that a search found, whatever its barrier.", "molecules": ["HCl, hydrogen chloride"], "series": [{"series": "A molecule breaks one of a surface atom's bonds (the proton's relay: none; the surface: α-cristobalite SiO₂(101) with 4.9 single silanols per nm²; the site: 1; the bond: to *O (a back bond); the atom's end groups: Cl₂; the atom's bonds to the solid: 2; the earlier steps: 1 × HCl)", "what_changes": "the etchant", "here": "HCl"}, {"series": "A molecule breaks one of a surface atom's bonds (the etchant: HCl; the surface: α-cristobalite SiO₂(101) with 4.9 single silanols per nm²; the site: 1; the bond: to *O (a back bond); the atom's end groups: Cl₂; the atom's bonds to the solid: 2; the earlier steps: 1 × HCl)", "what_changes": "the proton's relay", "here": "none"}, {"series": "A molecule breaks one of a surface atom's bonds (the etchant: HCl; the proton's relay: none; the atom's end groups: Cl₂; the atom's bonds to the solid: 2; the earlier steps: 1 × HCl; the kind of bond: one to the solid)", "what_changes": "the surface and its site, and where an atom has unlike bonds the one that breaks", "here": "α-cristobalite SiO₂(101) with 4.9 single silanols per nm²; site 1; (*O)₂SiCl₂; bond to *O (a back bond)"}, {"series": "A molecule breaks one of a surface atom's bonds (the etchant: HCl; the proton's relay: none; the surface: α-cristobalite SiO₂(101) with 4.9 single silanols per nm²; the site: 1; the atom's end groups at first: Cl; the kind of bond: one to the solid; the earlier steps' gas: HCl)", "what_changes": "the number of earlier steps on that atom", "here": "1, (*O)₂SiCl₂, bond to *O (a back bond)"}, {"series": "A molecule breaks one of a surface atom's bonds (the etchant: HX; the proton's relay: none; the surface: α-cristobalite SiO₂(101) with 4.9 single silanols per nm²; the site: 1; the bond: to *O (a back bond); the atom's end groups: X₂; the atom's bonds to the solid: 2; the earlier steps: 1 × HX)", "what_changes": "the halogen X", "here": "Cl"}], "method": {"slab": "The slab was cut from the bulk crystal, with two sheets of tetrahedra. Its lowest layers are held at the bulk's places, and their cut bonds are capped with H. Its top was annealed with the learned potential PET-MAD-S 1.6, and r²SCAN+rVV10 then chose among several forms. For this record DFT relaxed all but the 40 held atoms of the slab's 113 (Si₃₂H₁₆O₆₃Cl₂), in a periodic cell of 12.86 by 12.86 Å at 99° (1.63 nm²) that is 22.5 Å high. The cell's sides and the held atoms' places were set beforehand, with our DFT code, another plane-wave PAW code.", "dft": "Plane-wave PAW DFT in VASP 6.6.1, with a cutoff of 500 eV, the Γ point alone, Gaussian smearing of 0.01 eV and a dipole correction. Each gas is one molecule in a box, at the same cutoff. The PAW datasets are VASP's Cl_h, H_GW, O_GW_new and Si, whose projectors are applied in real space on slabs. Structures were converged on r²SCAN+rVV10's own forces, to 0.03 eV/Å unless a doubt says otherwise, by our optimiser, in which a learned potential only chooses the next point. Each energy is then a single point from a fresh start, with its total moment held at a whole number. Where a closed shell on a slab had orbitals that polarise easily, or a narrow gap, a start with opposed moments was tried too, and a triplet if that won, if the gap was narrow or, in r²SCAN+rVV10, if one atom had filled and empty levels close together. A molecule with a small gap was tried at other total moments. Other methods began from r²SCAN+rVV10's moments, and on a slab kept an open shell's total. The lowest state is given, and that search can miss a lower one. The values in HSE06-D3(BJ), rev-vdW-DF2 and RPBE are such single points on r²SCAN+rVV10's structures, and not those methods' own minima or saddles. RPBE has no dispersion term, so can put a state that dispersion binds, as it does a large adsorbed molecule, far too high. Short launches in RPBE start each run, seed its spins, and print the charges of r²SCAN+rVV10's orbitals, which they then hold still. Their energies and forces, of which VASP can warn, aren't used. HSE06's exact exchange is on VASP's coarser grid (PRECFOCK = Fast), which by an estimate puts about 1% of such cases off by 0.02 to 0.05 eV, or over 10% of a small value.", "search": "Paths were searched with the potential PET-MAD (PET-MAD-S 1.6, learned from r²SCAN without spin), with D3(BJ) added. From 2 choices of reacting atoms it relaxed 209 poses with the bonds half made, tried to climb from 36 of them to saddles, and drove the bonds from 16 other starts, and found 23 paths, repeats included. 5 of the lowest paths were then tried in DFT. The record gives one that runs downhill from the gas if there is one, and otherwise the lowest, preferring those without side reactions. Each saddle has a negative curvature in DFT, and was followed down on both sides. A lower path, or another reaction altogether, may exist. Any barrier between the gas and the path's start wasn't searched for in DFT. Beside those counts, a second search from 36 new starts, with another learned potential, offered DFT two further paths. The lowest product was also sought by a second search, from new starts.", "clusters": "A value “on a cluster” is the slab's in HSE06-D3(BJ), plus the named method's less HSE06-D3(BJ)'s on H5Cl3O2Si2, which is cut from each structure around the reacting atoms, with H on its 4 cut bonds. A gas is its own cluster. Those runs are PySCF's, all-electron and scalar-relativistic (X2C), with density fitting and no counterpoise correction. The functionals are in x2c-TZVPPall with added diffuse functions, and the VV10 and rVV10 terms are evaluated on densities that were converged without them. CCSD(T) is on restricted Hartree–Fock orbitals in x2c-TZVPPall, with a frozen core, and without the empty natural orbitals that MP2 and HSE06 hardly fill. MP2 adds those orbitals and the step to x2c-QZVPPall with diffuse functions, without extrapolating. Whatever the cluster leaves out, such as most of a molecule's binding by dispersion, stays the hybrid's. As a test of the cut, the change from r²SCAN+rVV10 to HSE06-D3(BJ) in the barrier differs by 0.02 eV between cluster and slab, or 1% of that value. In six steps of deposition, ωB97M-V's values on a cluster lay a mean 0.07 eV (6%) from its values on the whole slab in our DFT code, mostly binding more, and 0.19 eV (25%) for one adsorption.", "zero_point_terms": "They are harmonic, from the vibrations of 8 atoms at and around the reacting bonds, with all the others held. DFT's are from central differences of 0.03 Å, which soften the turning of an X–H, so that a free H₂'s or HF's reads up to about 200i cm⁻¹. "}, "known_errors": ["Where 17 saddles from the same search were set against experiments, mostly for small molecules on silicon and metals, r²SCAN+rVV10's energy from the gas was off by 0.38 eV on average (70% of their mean size), and too low in 16. Against seven measured activation energies of eliminations from silanes, halodisilanes and germanes in the gas, r²SCAN+rVV10 with zero-point terms was off by 0.18 eV on average (8%), and missed our mark on the changes between like reactions (0.28 eV off, or about 100% of their mean size). On those molecules ωB97M-V (7%) and CCSD(T) (5%) met our marks. The highest step of one atom's removal didn't predict the measured activation energies of eight whole etches of Si and SiO₂, and missed our mark. Three of those, all by halogens or their atoms, had a stage for which no path to a stable product was found, and the other five were off by 0.8 eV on average (about 80%). These checks, and any counts of repeated searches, are from calculations in our DFT code, another code. The quickest 26 of 28 steps that were searched afresh in both codes had the same sort of outcome, though in one a search found only a part of the path. Their r²SCAN+rVV10 barriers and other energies differed by a mean 0.018 eV (under 2%), and by at most 0.05 eV but for two reaction energies (0.13 and 0.28 eV), whose searches probably found different products. The other 2 weren't compared.", "In a random 44 steps with a whole barrier, a harder search from another seed moved that by a mean 0.04 eV (3%), and lowered no highest saddle by over 0.05 eV, but in two it found only a barrier 0.3 or 0.5 eV (5 or 48%) higher. Of eight with a partial or stray path, it lowered one by 1.05 eV (75% of those barriers' mean). Of 11 with no barrier, it gave a saddle in one. ", "Energies are electronic ones, extrapolated to no smearing, with no zero-point, thermal or entropy terms and no spin–orbit coupling. They hold for this slab and coverage, and the slab's size wasn't varied for this case.", "A surface that earlier steps prepared may not be in its lowest form. "], "reacting_bonds": {"mechanism_searched": "The reacting Si atom gains Cl, and the O atom from which it parts gains H.", "site_and_mechanism": "directly", "bonds_to_form": ["Si81–Cl114", "O85–H115"], "bonds_to_break": ["Cl114–H115", "Si81–O85"]}, "outcome": "One saddle was found on the path.", "values": [{"quantity": "barrier", "definition": "The energy of the saddle less that of the adsorbed complex. The path itself starts 0.20 eV above the latter, and no barrier between those two was calculated.", "eV": {"r²SCAN+rVV10": 1.81, "CCSD(T) on a cluster": 2.04, "HSE06-D3(BJ)": 1.81, "rev-vdW-DF2": 1.71, "RPBE": 1.85, "ωB97M-V on a cluster": 1.92}, "agreement": "The slab's 3 methods with dispersion span 0.10 eV, or 6% of r²SCAN+rVV10's value.", "zero_point_term_to_add_eV": {"r²SCAN+rVV10": 0.01}}, {"quantity": "saddle's energy from the gas", "definition": "The energy of the saddle less that of the reactants apart. It's negative where the saddle lies below the gas's level.", "eV": {"r²SCAN+rVV10": 1.37, "CCSD(T) on a cluster": 1.61, "HSE06-D3(BJ)": 1.38, "rev-vdW-DF2": 1.29, "RPBE": 1.75, "ωB97M-V on a cluster": 1.49}, "agreement": "The slab's 3 methods with dispersion agree on the sign, and span 0.09 eV, or 7% of r²SCAN+rVV10's value. RPBE, without dispersion, has the same sign as r²SCAN+rVV10.", "zero_point_term_to_add_eV": {"r²SCAN+rVV10": 0.07}}, {"quantity": "reverse barrier", "definition": "The energy of the saddle less that of the path's end.", "eV": {"r²SCAN+rVV10": 0.67, "CCSD(T) on a cluster": 0.78, "HSE06-D3(BJ)": 0.67, "rev-vdW-DF2": 0.64, "RPBE": 0.66, "ωB97M-V on a cluster": 0.76}, "agreement": "The slab's 3 methods with dispersion span 0.03 eV, or 4% of r²SCAN+rVV10's value.", "zero_point_term_to_add_eV": {"r²SCAN+rVV10": -0.07}}, {"quantity": "adsorption energy", "definition": "The energy of the adsorbed complex less that of the reactants apart. It's negative where the gas binds, before it reacts. Only places near the reacting sites were searched.", "eV": {"r²SCAN+rVV10": -0.44, "CCSD(T) on a cluster": -0.43, "HSE06-D3(BJ)": -0.44, "rev-vdW-DF2": -0.41, "RPBE": -0.1, "ωB97M-V on a cluster": -0.43}, "agreement": "The slab's 3 methods with dispersion agree on the sign, and span 0.03 eV, or 7% of r²SCAN+rVV10's value. RPBE, without dispersion, has the same sign as r²SCAN+rVV10.", "zero_point_term_to_add_eV": {"r²SCAN+rVV10": 0.06}}, {"quantity": "reaction energy", "definition": "The energy of the path's end less that of the reactants apart. It's negative where the step releases energy. The product is the minimum in which this path ends, and may not be the lowest.", "eV": {"r²SCAN+rVV10": 0.7, "CCSD(T) on a cluster": 0.84, "HSE06-D3(BJ)": 0.71, "rev-vdW-DF2": 0.65, "RPBE": 1.09, "ωB97M-V on a cluster": 0.73}, "agreement": "The slab's 3 methods with dispersion agree on the sign, and span 0.06 eV, or 9% of r²SCAN+rVV10's value. RPBE, without dispersion, has the same sign as r²SCAN+rVV10.", "zero_point_term_to_add_eV": {"r²SCAN+rVV10": 0.13}}, {"quantity": "reaction energy to the lowest product found", "definition": "The same equation's energy, to the lowest product of a separate search over sites and conformers, which a learned potential proposed and DFT relaxed. No path to that product was calculated. This case's series take this value. Its route or site: directly. In it O78 is bonded to H115 and Si54; Si81 is bonded to O85, Cl114, Cl111 and Cl112; Cl114 is bonded to Si81; H115 is bonded to O78.", "eV": {"r²SCAN+rVV10": -0.01, "HSE06-D3(BJ)": -0.01, "rev-vdW-DF2": -0.03, "RPBE": 0.19}, "agreement": "The slab's 3 methods with dispersion agree on the sign, and span 0.02 eV."}], "rate_constants": {"about": "log₁₀ of rates in s⁻¹ over one saddle at one site, by harmonic transition-state theory. Each takes its method's energies, and r²SCAN+rVV10's quantum vibrations of the atoms that the zero-point terms cover, with those under 50 cm⁻¹ raised to that. The spread is that of the methods with dispersion. It isn't the whole error, since tunnelling, other paths, anharmonic motion and the other atoms' entropy are left out. None is given where a barrier is too low for the theory, or from a molecule that the method binds by under 3kT. They haven't been checked against measurements, and aren't rates of growth or etching.", "tables": [{"of": "From the gas over the saddle. It's for a free site and an ideal gas at 1 Torr, and holds while adsorbed molecules mostly desorb again. None is given where they would mostly fill the site.", "rates": [{"celsius": 25, "log10_per_second": {"r²SCAN+rVV10": -22.0, "CCSD(T) on a cluster": -26.1, "HSE06-D3(BJ)": -22.2, "rev-vdW-DF2": -20.7, "RPBE": -28.4, "ωB97M-V on a cluster": -24.1}, "spread_in_decades": 5.4}, {"celsius": 250, "log10_per_second": {"r²SCAN+rVV10": -11.7, "CCSD(T) on a cluster": -14.1, "HSE06-D3(BJ)": -11.8, "rev-vdW-DF2": -11.0, "RPBE": -15.4, "ωB97M-V on a cluster": -12.9}, "spread_in_decades": 3.1}, {"celsius": 600, "log10_per_second": {"r²SCAN+rVV10": -6.2, "CCSD(T) on a cluster": -7.6, "HSE06-D3(BJ)": -6.3, "rev-vdW-DF2": -5.8, "RPBE": -8.4, "ωB97M-V on a cluster": -6.9}, "spread_in_decades": 1.8}]}, {"of": "From the adsorbed complex over the saddle. The molecule can desorb instead, so this doesn't rank gases by how readily they react.", "rates": [{"celsius": 25, "log10_per_second": {"r²SCAN+rVV10": -18.8, "CCSD(T) on a cluster": -22.6, "HSE06-D3(BJ)": -18.8, "rev-vdW-DF2": -17.0, "RPBE": null, "ωB97M-V on a cluster": -20.6}, "spread_in_decades": 5.6}, {"celsius": 250, "log10_per_second": {"r²SCAN+rVV10": -5.6, "CCSD(T) on a cluster": -7.8, "HSE06-D3(BJ)": -5.6, "rev-vdW-DF2": -4.5, "RPBE": null, "ωB97M-V on a cluster": -6.6}, "spread_in_decades": 3.3}, {"celsius": 600, "log10_per_second": {"r²SCAN+rVV10": 1.4, "CCSD(T) on a cluster": 0.1, "HSE06-D3(BJ)": 1.4, "rev-vdW-DF2": 2.0, "RPBE": null, "ωB97M-V on a cluster": 0.8}, "spread_in_decades": 1.9}]}, {"of": "Backwards from the path's end over the saddle.", "rates": [{"celsius": 25, "log10_per_second": {"r²SCAN+rVV10": 2.3, "CCSD(T) on a cluster": 0.4, "HSE06-D3(BJ)": 2.2, "rev-vdW-DF2": 2.7, "RPBE": 2.4, "ωB97M-V on a cluster": 0.7}, "spread_in_decades": 2.3}, {"celsius": 250, "log10_per_second": {"r²SCAN+rVV10": 6.6, "CCSD(T) on a cluster": 5.6, "HSE06-D3(BJ)": 6.5, "rev-vdW-DF2": 6.9, "RPBE": 6.7, "ωB97M-V on a cluster": 5.7}, "spread_in_decades": 1.3}, {"celsius": 600, "log10_per_second": {"r²SCAN+rVV10": 8.9, "CCSD(T) on a cluster": 8.3, "HSE06-D3(BJ)": 8.8, "rev-vdW-DF2": 9.0, "RPBE": 8.9, "ωB97M-V on a cluster": 8.4}, "spread_in_decades": 0.7}]}]}, "states": {"about": "All of these are r²SCAN+rVV10's, unless a key names another method. An atom's number is its place in the cell, and a bonded neighbour is any atom within about 1.3 times the sum of the covalent radii, which at a saddle can be a mere contact. Energies count from the surface before the step, with any arriving gas far away. An imaginary wavenumber is from DFT's curvature along a direction that the optimiser's model gave, so its size is roughly a lower limit. Stiff vibrations are the harmonic ones above 1300 cm⁻¹, of the atoms around the reacting bonds alone. A slab's gap and edges are those of the whole thin slab at its k-points, surface states and underside included, so they aren't the material's own. Where a molecule has no bound empty level, its LUMO is a state of its box. The dipole is the whole cell's, and is positive where its positive end is on top. Bader's charges are from VASP's smooth valence density, in basins that critic2 found, and in tests lay up to 0.23 e from those of our DFT code (about 6% of Si's, and 10% of H's). ", "in_order": [{"state": "the surface before the step", "is": "a minimum", "lengths_Å": {"Si81–O85": 1.6}, "bonded_neighbours_Å": {"Si81": "O78 1.60, O85 1.60, Cl112 2.04, Cl111 2.04", "O85": "Si81 1.60, Si61 1.62"}, "bader_charges_e": {"Si81": 3.11, "O85": -1.62}, "gap_eV": {"r²SCAN+rVV10": 6.59, "HSE06-D3(BJ)": 7.56}, "band_edges_from_the_vacuum_eV": {"r²SCAN+rVV10": {"highest_filled": -8.18, "lowest_empty": -1.59}, "HSE06-D3(BJ)": {"highest_filled": -8.98, "lowest_empty": -1.42}}, "dipole_e_Å": -0.18, "angles_deg": {"Si81–O85–Si61": 158}}, {"state": "the arriving gas", "is": "a molecule of HCl", "lengths_Å": {"Cl114–H115": 1.28}, "stiff_vibrations_per_cm": [2979], "bonded_neighbours_Å": {"Cl114": "H115 1.28", "H115": "Cl114 1.28"}, "bader_charges_e": {"Cl114": -0.3, "H115": 0.3}, "homo_lumo_gap_eV": {"r²SCAN+rVV10": 7.79, "HSE06-D3(BJ)": 8.3}}, {"state": "the adsorbed complex", "is": "a minimum off the path, the lowest that was found with the gas whole, which may lie at another site", "energy_eV": -0.44, "lengths_Å": {"Cl114–H115": 1.34, "H115–O98": 1.63, "Cl114–H104": 2.34}, "stiff_vibrations_per_cm": [2208], "bonded_neighbours_Å": {"O98": "H102 0.97, Si74 1.65", "H104": "O100 0.97", "Cl114": "H115 1.34", "H115": "Cl114 1.34"}, "bader_charges_e": {"O98": -1.46, "H104": 0.67, "Cl114": -0.44, "H115": 0.42, "sum over the atoms from the gas": -0.01}, "gap_eV": {"r²SCAN+rVV10": 6.56, "HSE06-D3(BJ)": 7.48}, "dipole_e_Å": -0.3}, {"state": "the path's start", "is": "a minimum", "energy_eV": -0.24, "lengths_Å": {"Si81–Cl114": 4.17, "O85–H115": 2.23, "Cl114–H115": 1.29, "Si81–O85": 1.61}}, {"state": "the saddle", "is": "a saddle", "energy_eV": 1.37, "lengths_Å": {"Si81–Cl114": 2.48, "O85–H115": 1.07, "Cl114–H115": 1.71, "Si81–O85": 1.78}, "angles_deg": {"H115–Cl114–Si81": 58, "O85–Si81–Cl114": 73, "Cl114–H115–O85": 135, "Si81–O85–H115": 94}, "stiff_vibrations_per_cm": [2145], "bonded_neighbours_Å": {"Si81": "O78 1.64, O85 1.78, Cl111 2.05, Cl112 2.09, Cl114 2.48", "O85": "H115 1.07, Si61 1.68, Si81 1.78", "Cl114": "Si81 2.48", "H115": "O85 1.07"}, "bader_charges_e": {"Si81": 3.01, "O85": -1.54, "Cl114": -0.65, "H115": 0.63, "sum over the atoms from the gas": -0.02}, "gap_eV": {"r²SCAN+rVV10": 5.3, "HSE06-D3(BJ)": 6.18}, "dipole_e_Å": -0.32}, {"state": "the path's end", "is": "a minimum", "energy_eV": 0.7, "lengths_Å": {"Si81–Cl114": 2.03, "O85–H115": 0.97, "Cl114–H115": 2.56, "Si81–O85": 2.68}, "stiff_vibrations_per_cm": [3727], "bonded_neighbours_Å": {"Si81": "O78 1.60, Cl111 2.01, Cl114 2.03, Cl112 2.11", "O85": "H115 0.97, Si61 1.62", "Cl114": "Si81 2.03", "H115": "O85 0.97"}, "bader_charges_e": {"Si81": 3.0, "O85": -1.48, "Cl114": -0.72, "H115": 0.68, "sum over the atoms from the gas": -0.04}, "gap_eV": {"r²SCAN+rVV10": 6.57, "HSE06-D3(BJ)": 7.53}, "dipole_e_Å": -0.03}]}, "structures": {"about": "Positions in Å of the reacting groups and the atoms that hold them, with the vacuum along +z. The minima and saddles are r²SCAN+rVV10's. The slab is periodic in its plane, so two bonded atoms may be printed a cell apart.", "the path's start": "Si61 7.39 14.04 11.81; O78 3.77 13.42 12.41; Si81 4.92 13.24 13.50; O85 6.40 13.31 12.89; Cl111 4.74 14.73 14.88; Cl112 4.68 11.51 14.55; Cl114 8.54 12.10 15.24; H115 7.83 12.17 14.16", "the saddle": "Si61 7.46 14.07 11.79; O78 4.03 13.35 12.38; Si81 4.94 12.96 13.69; O85 6.50 13.21 12.87; Cl111 4.69 14.59 14.91; Cl112 3.80 11.39 14.45; Cl114 6.69 11.99 15.13; H115 7.06 12.72 13.63", "the path's end": "Si61 7.54 14.00 11.80; O78 3.72 13.22 12.60; Si81 4.29 13.10 14.09; O85 6.66 13.11 12.84; Cl111 5.19 14.76 14.78; Cl112 2.68 12.97 15.44; Cl114 5.16 11.34 14.58; H115 6.89 12.17 12.88"}, "run_times": ["search for the lowest product with the learned potential PET-MAD and D3(BJ), 2 runs (113 to 115 atoms): 420 to 752 s each on 16 vCPUs (AMD EPYC).", "relaxations with the learned potential PET-MAD and D3(BJ) (113 atoms): 624 s on 8 vCPUs (AMD EPYC).", "search for the step's paths with the learned potential PET-MAD and D3(BJ) (115 atoms): 6,498 s on 16 vCPUs (AMD EPYC).", "starts for a second search with the learned potential PET-MAD and D3(BJ) (115 atoms): 501 s on 8 vCPUs (AMD EPYC).", "searches for saddles and their ends with a learned potential, and not DFT (115 atoms): 64 s on one shared H100.", "single points on a second search's paths with the learned potential PET-MAD and D3(BJ) (115 atoms): 114 s on 4 vCPUs (AMD EPYC).", "first guesses at the step's saddles with the learned potential PET-MAD and D3(BJ) (115 atoms): 539 s on 16 vCPUs (AMD EPYC).", "relaxations with a learned potential, and not DFT (115 atoms): 84 s on one shared H100.", "checks of the proposed structures with the learned potential PET-MAD and D3(BJ) (115 atoms): 24 s on 8 vCPUs (AMD EPYC).", "single points of a molecule or a capped cluster in HSE06-D3(BJ), ωB97M-V, r²SCAN+rVV10, in a triple-zeta basis, in PySCF, 5 runs (2 to 12 atoms): 6 to 87 s each on 8 vCPUs (AMD EPYC).", "CCSD(T) of a molecule or a capped cluster in a triple-zeta basis, with MP2 in a quadruple-zeta one, in PySCF, 2 runs (2 to 10 atoms): 8 to 79 s each on 8 vCPUs (AMD EPYC).", "CCSD(T) of a molecule or a capped cluster in a triple-zeta basis, with MP2 in a quadruple-zeta one, in PySCF, 3 runs (12 atoms): 169 to 234 s each on 16 vCPUs (AMD EPYC)."]}